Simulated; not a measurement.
{"formula": "GaSn4Te5", "space_group": "Immm", "property": "Bader charges", "method": {"name": "r²SCAN+rVV10, with Bader's analysis of the density", "program": "our DFT code", "known_error": "In our tests on over 100 crystals, our DFT code's and VASP's mean charges of an element differed by 0.01 e in the median, and by about 0.3 e at most, in perchlorates, where our DFT code's match a calculation with all the electrons."}, "notes": ["A Bader charge is not an oxidation state: in a salt it's usually smaller, and in an alloy it also counts how the atoms share the space.", "Our own script averages the atoms' charges, and gives any maximum of the density on a bond between two like atoms of a non-metal or metalloid to those atoms.", "Electrons between the atoms, as in an electride, count as an atom's unless the density has a maximum there.", "The values leave out spin–orbit coupling."], "values": {"mean_charges_e": {"Ga": 0.47, "Sn": 0.68, "Te": -0.64}, "mean_basin_volumes_Å3": {"Ga": 20.5, "Sn": 25.1, "Te": 36.4}}, "structure": {"cell": {"a": 4.407, "b": 6.23, "c": 22.043}, "sites": [["Ga", "2a", 0, 0, 0], ["Sn", "4i", 0, 0, 0.1954], ["Sn", "4i", 0, 0, 0.4011], ["Te", "2d", 0.5, 0, 0.5], ["Te", "4j", 0.5, 0, 0.0956], ["Te", "4j", 0.5, 0, 0.299]], "relaxed_in": "r²SCAN+rVV10", "starting_structure": "a calculated one from the Alexandria database"}, "ground_state": {"method": "r²SCAN+rVV10", "program": "our DFT code", "energy_above_hull_meV_per_atom": 55, "magnetic_order": "none"}, "run_times": {"this_property": ["Our DFT code, r²SCAN+rVV10 single point with Bader charges (10 atoms, 336 k-points): 11 s on 16 vCPUs (AMD EPYC)."]}}